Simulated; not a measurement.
{"what": "The passage of one Re atom through monolayer h-BN with no defect.", "series": ["Metals through monolayer h-BN with no defect (the metal changes)", "Re through openings in monolayer h-BN (the opening changes)", "Re through sheets with no defect (the sheet changes)"], "method": "Plane-wave PAW DFT in our DFT code, with a smooth cutoff about 510 eV, Gaussian smearing of 0.01 eV, a dipole correction and a search for lower electronic states at each minimum and top. Structures, and every value that names no other method, are from r²SCAN+rVV10 on Γ alone, at its own lattice constant. The values of HSE06+rVV10, rev-vdW-DF2, RPBE are single points at those structures, and not their own minima or saddles. HSE06's rVV10 has our DFT code's own fitted damping. RPBE has no dispersion. The periodic cell is neutral, with one guest, and the sheet free-standing, with no substrate, metal film or field. Energies are static, with no zero-point or thermal terms, and with collinear spin and no spin–orbit coupling.", "search": "The learned potential PET-MAD-S 1.6 proposed the structures: it dropped the atom on up to ten spots of each face (or of one, where they're alike) and put it at 16 random places in the sheet, all within 2.3 Å of the cell's middle, and relaxed 3 ways through, of which 1 had its minima relaxed in DFT. The minima and tops given here were then relaxed in r²SCAN+rVV10, with every atom free and the cell fixed, the tops by a climbing elastic band. The atom was also dropped on any of the usual sites that those lacked in r²SCAN+rVV10 itself. The path is the lowest over all those hops, which may be joined through copies by symmetry. Hops that looked far lower than the highest weren't climbed. No path was tried on which the atom stays behind in place of one of the sheet's, so a lower route may exist.", "lab_check": "The barriers are unchecked, as we found no measured one for a metal's passage through a known opening. Against related measurements, mostly on supported sheets or bulk crystals, r²SCAN+rVV10 missed two of our marks. Taking a top under the free atom's energy plus 0.3 eV as passable, it gave 4 of 5 reported outcomes (3 of them inferred with DFT's help), but not the only one that was blocked, Au at bilayer silica. For K on graphene it gave a binding 46% (0.46 eV) stronger, and a height just over 7% lower, than those on graphite, against marks of 25% and 7%. It met our marks on 6 bond lengths in graphene's holes (1.2% off on average; 4 are EXAFS fits of N-doped carbon powders) and on adatoms' sites and magnetism (5 of 6 right, but not Co's site).", "known_errors": "The search can miss a lower path or minimum. A second one, with other random starts and twice the effort, moved 5 of 58 random cases' barriers by over 0.1 eV: one down by 0.4 eV (53%), and four up by 8 to 14%. Another learned potential led DFT to a barrier over 0.1 eV lower in 2 of 27 (by 4 to 5%), and to such a deeper minimum in 1 of 28 (by 7% of its binding). Cells about twice as large moved 10 barriers by 0.05 eV on average (1.5% of their mean, but 45% of the smallest), and their binding energies by up to 7%, though the cases that depend most on the k-mesh weren't among them. In 4 cases VASP, on the same structures, differed by up to 0.02 eV in the barrier (at most 8%) and up to 0.13 eV in the binding energy (29% of that one).", "definitions": "A minimum counts if the guest has pulled none of the sheet's atoms from its place, or else only where no other was found. A landing is the lowest such one that an atom dropped from that side relaxed into, which can lie within the sheet, or at which the proposed paths stopped at over 0.5 Å from the middle on that side, if the way from there has the same top. A barrier is the path's top over that landing, so it leaves out the energy to get away again afterwards. The binding energy is the free atom's and the empty sheet's, less that of the deepest minimum that counts, which needn't lie on the path. A height is over the sheet's middle plane, as that lies about the atom. The solid metal is hcp Re.", "empty_sheet": {"cell": "B36N36", "unstrained_lattice_constant_A": 2.499, "faces_are_alike": true, "widest_straight_channel_radius_to_the_nuclei_A": 1.44, "buckling_A": 0.01, "cell_moment_muB": {"r²SCAN+rVV10": 0.0, "HSE06+rVV10": 0.0, "rev-vdW-DF2": 0.0, "RPBE": 0.0}, "highest_filled_and_lowest_empty_level_from_the_upper_vacuum_eV": {"r²SCAN+rVV10": [-6.04, -0.84], "HSE06+rVV10": [-6.58, -1.03]}}, "free_atom_moment_muB": {"r²SCAN+rVV10": 5.0, "HSE06+rVV10": 5.0, "rev-vdW-DF2": 5.0, "RPBE": 5.0}, "outcome": "In r²SCAN+rVV10 the cell's moment is 5 μB at the upper landing and 1 at the top, so the barrier assumes that the spin changes freely on the way.", "energies": {"barrier_from_above_eV": {"r²SCAN+rVV10": 4.76, "HSE06+rVV10": 5.34, "rev-vdW-DF2": 4.31, "RPBE": 4.58}, "binding_energy_eV": {"r²SCAN+rVV10": 0.22, "HSE06+rVV10": 0.21, "rev-vdW-DF2": 0.19, "RPBE": -0.17}, "top_over_the_free_atom_eV": {"r²SCAN+rVV10": 4.54, "HSE06+rVV10": 5.13, "rev-vdW-DF2": 4.12, "RPBE": 4.75}, "deepest_minimum_over_the_solid_metal_eV": {"r²SCAN+rVV10": 7.74}, "top_over_the_solid_metal_eV": {"r²SCAN+rVV10": 12.5}}, "agreement": {"barrier_from_above": "The 4 functionals span 1.03 eV (22% of r²SCAN+rVV10's value), and agree on the sign.", "binding_energy": "The 4 functionals span 0.39 eV (177% of r²SCAN+rVV10's value), and differ in sign.", "top_over_the_free_atom": "The 4 functionals span 1.01 eV (22% of r²SCAN+rVV10's value), and agree on the sign."}, "rates": {"about": "log₁₀ of the passages a second of an atom at the upper landing, by Arrhenius's law with an assumed, and not calculated, attempt frequency of 10¹³ per second. It leaves out getting away on the far side, and the atom's leaving by easier ways.", "at_100_C": {"r²SCAN+rVV10": -51.3, "HSE06+rVV10": -59.1, "rev-vdW-DF2": -45.2, "RPBE": -48.9, "spread_in_decades": 13.9}, "at_400_C": {"r²SCAN+rVV10": -22.6, "HSE06+rVV10": -27.0, "rev-vdW-DF2": -19.3, "RPBE": -21.3, "spread_in_decades": 7.7}}, "landing_from_above": {"height_A": 3.17, "nearest_neighbours_A": {"N": [3.18], "B": [3.49, 3.49, 3.49]}, "guest_hirshfeld_moment_muB": 4.93, "guest_bader_charge_e": 0.03, "largest_move_of_a_sheet_atom_A": 0.04, "cell_moment_muB": {"r²SCAN+rVV10": 5.0, "HSE06+rVV10": 5.0, "rev-vdW-DF2": 5.0, "RPBE": 5.0}, "highest_filled_and_lowest_empty_level_from_the_upper_vacuum_eV": {"r²SCAN+rVV10": [-4.65, -2.8], "HSE06+rVV10": [-4.79, -2.16]}}, "top_of_the_path": {"height_A": -0.81, "nearest_neighbours_A": {"N": [1.9, 2.12, 2.2], "B": [2.03, 2.04, 2.52]}, "guest_hirshfeld_moment_muB": 1.39, "guest_bader_charge_e": 0.92, "sheet_bonds_opened": ["B–N from 1.44 to 3.16 Å", "B–N from 1.44 to 2.70 Å"], "largest_move_of_a_sheet_atom_A": 1.61, "cell_moment_muB": {"r²SCAN+rVV10": 1.0, "HSE06+rVV10": 1.0, "rev-vdW-DF2": 1.0, "RPBE": 1.0}, "highest_filled_and_lowest_empty_level_from_the_upper_vacuum_eV": {"r²SCAN+rVV10": [-4.41, -3.54], "HSE06+rVV10": [-4.98, -3.22]}, "energy_of_bending_the_sheet_alone_eV": 11.84}, "path": {"about": "From above to below, in r²SCAN+rVV10. Energies count from the landing from above, and the images' include the smearing's entropy.", "steps": [{"minimum_eV": 0.0, "height_A": 3.17, "nearest_neighbours_A": {"N": [3.18], "B": [3.49, 3.49, 3.49]}}, {"hop": "not climbed, as it looked far lower than the highest"}, {"minimum_eV": 0.24, "height_A": 2.37, "nearest_neighbours_A": {"B": [2.31]}}, {"hop": "climbed", "top_eV": 3.79, "images_height_A": [2.38, 3.24, 2.33, 3.07, 2.37, 1.58, 1.32], "images_eV": [0.24, 0.01, 0.26, 0.05, 0.56, 3.79, 3.24], "images_cell_moment_muB": [5.0, 5.0, 5.0, 5.0, 5.0, 1.0, 1.0], "its_dips_relaxed": [{"minimum_eV": 0.0, "height_A": 3.17, "nearest_neighbours_A": {"N": [3.18], "B": [3.48, 3.48, 3.5]}}, {"minimum_eV": 0.0, "height_A": 3.17, "nearest_neighbours_A": {"N": [3.18], "B": [3.48, 3.49, 3.49]}}]}, {"minimum_eV": 3.24, "height_A": 1.32, "nearest_neighbours_A": {"N": [1.93, 2.02], "B": [1.94, 2.03, 2.52]}}, {"hop": "climbed", "top_eV": 4.63, "images_height_A": [1.32, 1.21, 0.42, 0.16, 0.27], "images_eV": [3.24, 3.35, 4.63, 4.04, 4.15], "images_cell_moment_muB": [1.0, 1.0, 1.0, 1.0, 1.0], "its_dips_relaxed": [{"minimum_eV": 3.34, "height_A": 0.05, "nearest_neighbours_A": {"N": [1.95, 1.96, 2.13], "B": [2.13, 2.23, 2.48]}}]}, {"minimum_eV": 4.15, "height_A": 0.27, "nearest_neighbours_A": {"N": [1.93, 2.06, 2.13, 2.37], "B": [2.03, 2.03, 2.39]}}, {"hop": "climbed", "top_eV": 4.76, "images_height_A": [0.27, -0.07, -0.81, -1.22, -1.65, -2.22, -3.08, -3.17], "images_eV": [4.15, 4.36, 4.76, 4.42, 3.68, 0.79, 0.04, 0.0], "images_cell_moment_muB": [1.0, 1.0, 1.0, 1.0, 3.0, 5.0, 5.0, 5.0]}, {"minimum_eV": 0.0, "height_A": -3.17, "nearest_neighbours_A": {"N": [3.18], "B": [3.49, 3.49, 3.49]}}]}, "structures": {"about": "Cartesian positions in Å, from r²SCAN+rVV10, of the guest and of 24 of the sheet's atoms about its way.", "cell": [[14.996, 0.0, 0.0], [-7.498, 12.987, 0.0], [0.0, 0.0, 14.0]], "empty": ["B 0.00 1.44 0.00", "N 1.25 0.72 0.00", "B -1.25 3.61 0.00", "N 0.00 2.89 0.00", "N -1.25 5.05 0.00", "B 2.50 -2.89 0.00", "B 1.25 -0.72 0.00", "N 2.50 -1.44 0.00", "B 2.50 1.44 0.00", "N 3.75 0.72 0.00", "B 1.25 3.61 0.00", "N 2.50 2.89 0.00", "B 3.75 -0.72 0.00", "N -3.75 0.72 0.00", "B -2.50 -2.89 0.00", "N -1.25 -3.61 0.00", "B -3.75 -0.72 0.00", "N -2.50 -1.44 0.00", "B -2.50 1.44 0.00", "N -1.25 0.72 0.00", "N -2.50 2.89 0.00", "B 0.00 -2.89 0.00", "B -1.25 -0.72 0.00", "N 0.00 -1.44 0.00"], "landing_from_above": ["Re 0.00 2.89 3.14", "B 0.00 1.44 -0.03", "N 1.25 0.72 -0.02", "B -1.25 3.61 -0.03", "N 0.00 2.89 -0.04", "N -1.25 5.05 -0.02", "B 2.50 -2.89 0.01", "B 1.25 -0.72 -0.01", "N 2.50 -1.44 0.00", "B 2.50 1.44 -0.01", "N 3.75 0.72 0.00", "B 1.25 3.61 -0.03", "N 2.50 2.89 -0.02", "B 3.75 -0.72 0.01", "N -3.75 0.72 0.00", "B -2.50 -2.89 0.01", "N -1.25 -3.61 0.01", "B -3.75 -0.72 0.00", "N -2.50 -1.44 0.00", "B -2.50 1.44 -0.02", "N -1.25 0.72 -0.02", "N -2.50 2.89 -0.02", "B 0.00 -2.89 0.01", "B -1.25 -0.72 -0.01", "N 0.00 -1.44 0.00"], "top_of_the_path": ["Re -0.53 1.35 -0.33", "B 0.14 1.13 1.58", "N 1.29 0.66 0.69", "B -1.26 3.72 -0.76", "N 0.03 3.06 -0.93", "N -1.26 5.13 -0.55", "B 2.51 -2.91 0.17", "B 1.28 -0.81 0.56", "N 2.51 -1.48 0.30", "B 2.47 1.45 0.25", "N 3.72 0.72 0.17", "B 1.26 3.66 -0.44", "N 2.43 2.87 -0.06", "B 3.75 -0.73 0.19", "N -3.75 0.72 -0.24", "B -2.49 -2.87 0.28", "N -1.25 -3.63 0.28", "B -3.71 -0.70 0.11", "N -2.49 -1.43 0.42", "B -2.56 1.44 -0.55", "N -1.12 0.47 1.52", "N -2.52 2.93 -0.70", "B 0.01 -2.94 0.37", "B -1.23 -0.82 0.87", "N 0.04 -1.54 0.66"]}, "run_times": ["relaxation with r²SCAN+rVV10 in our DFT code (2 atoms): 4 s on 8 vCPUs (AMD EPYC).", "starting structures, relaxed by the learned potential PET-MAD-S 1.6 (72 atoms): 69 s on 4 vCPUs (AMD EPYC).", "r²SCAN+rVV10 relaxations in our DFT code, with searches for lower electronic states, 14 runs (72 to 73 atoms): 25 to 604 s each on 16 vCPUs (AMD EPYC, Intel Xeon).", "a search for resting places and paths, by the learned potential PET-MAD-S 1.6 (73 atoms): 1,120 s on 8 vCPUs (AMD EPYC).", "r²SCAN+rVV10 climbing elastic band in our DFT code, with a search for lower electronic states at its top, 4 runs (73 atoms): 815 to 1,560 s each on 16 vCPUs (AMD EPYC).", "single points in our DFT code, with searches for lower electronic states, by r²SCAN+rVV10, rev-vdW-DF2, RPBE, 4 runs (1 to 73 atoms): 37 to 171 s each on 16 vCPUs (AMD EPYC, Intel Xeon).", "HSE06+rVV10 single point in our DFT code, started from r²SCAN+rVV10's, with searches for lower electronic states, 4 runs (1 to 73 atoms): 15 to 20 s each on one H200.", "single points in our DFT code, with searches for lower electronic states, by r²SCAN+rVV10 (72 atoms): 94 s on 16 vCPUs (Intel Xeon).", "r²SCAN+rVV10 relaxation of the solid metal in our DFT code (2 atoms): 11 s on 8 vCPUs (AMD EPYC)."]}